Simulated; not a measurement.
{"formula": "NaScO2", "space_group": "R-3m", "property": "dielectric response", "method": {"name": "r²SCAN perturbation theory, at 0 K", "program": "dft", "known_error": "In our tests against measurements, in r²SCAN, electronic permittivities under 5, in transition metals' compounds, were typically 10% off (4 crystals), and static ones under 20 were 4% off (85, mostly measured at room temperature)."}, "notes": ["The indices and the reflectance, at normal incidence, hold well below the gap and above the vibrations, and the polarisability is by Clausius and Mossotti's relation. A single permittivity is a mean over directions, and the single index and the reflectance follow from the mean electronic permittivity. The principal indices are listed lowest first, and the birefringence is their spread.", "Tensors have x along a and y in the plane of a and b, and a Born tensor is that of the atom at its site's listed position, with a row for each direction of the field.", "The listed frequencies are harmonic, at Γ and transverse, with each degenerate set given once. Stability away from Γ wasn't calculated.", "The remaining notes are on the crystal's structure and ground state.", "The gap in r²SCAN is typically 20 to 30% too narrow, by our tests."], "caution": "The crystal's structure or ground state is in some doubt; see the notes after the results.", "values": {"static_permittivity": 14.6, "electronic_permittivity": 3.56, "ionic_permittivity": 11.0, "refractive_index": 1.89, "principal_refractive_indices": [1.715, 1.966, 1.966], "birefringence": 0.251, "reflectance_below_the_gap": 0.094, "electronic_polarisability_Å3_per_formula_unit": 5.11, "static_permittivity_tensor": [[18.2, 0, 0], [0, 18.2, 0], [0, 0, 7.39]], "electronic_permittivity_tensor": [[3.87, 0, 0], [0, 3.87, 0], [0, 0, 2.94]], "born_charges_e": [{"site": "Na", "mean": 1.1, "tensor": [[0.96, 0, 0], [0, 0.96, 0], [0, 0, 1.37]]}, {"site": "Sc", "mean": 3.47, "tensor": [[4.18, 0, 0], [0, 4.18, 0], [0, 0, 2.06]]}, {"site": "O", "mean": -2.28, "tensor": [[-2.57, 0, 0], [0, -2.57, 0], [0, 0, -1.71]]}], "infrared_active_frequencies_cm-1": [172, 281, 304, 501], "permittivity_that_each_adds": [0.0, 1.05, 9.56, 0.43], "other_optical_frequencies_cm-1": [388, 542], "highest_polar_longitudinal_frequency_cm-1": 659}, "structure": {"cell": {"a": 3.156, "c": 16.187}, "sites": [["Na", "3a", 0, 0, 0], ["Sc", "3b", 0, 0, 0.5], ["O", "6c", 0, 0, 0.2349]], "relaxed_in": "r²SCAN", "starting_structure": "a measured one from the Crystallography Open Database"}, "ground_state": {"method": "r²SCAN", "program": "dft", "energy_above_hull_meV_per_atom": 0, "magnetic_order": "none"}, "notes_on_the_results": {"notes": ["Of the 11.0 that the ions add to the mean permittivity, 9.56 comes from the vibration at 304 cm⁻¹ (kinetic energy 66% O and 31% Sc) and 1.05 from that at 281 cm⁻¹ (72% Na and 25% O). The polar vibrations' mean frequency, weighted by what each adds and taken over inverse squares, is 305 cm⁻¹.", "The lowest optical vibration's kinetic energy is 74% Na and 24% Sc, and the highest one's 100% O.", "The structure's symmetry forbids piezoelectricity.", "The remaining notes are on the crystal's structure and ground state.", "Learned potentials relaxed some other structures of this formula and put them higher, and DFT didn't calculate them, so one may still be lower."]}, "run_times": {"this_property": ["r²SCAN DFPT Γ-point phonons, permittivity and Born charges with their ground state (4 atoms, 196 k-points, further k-points of its own for the field's response): 7 s on 4 vCPUs (Intel Xeon 6975P-C)."]}}